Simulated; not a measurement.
{"formula": "Y6As5Te", "space_group": "C2/m", "property": "relaxed structure and formation energy", "method": {"name": "r²SCAN+rVV10", "program": "dft"}, "notes": ["A learned potential took the relaxation's first steps, and DFT finished it. No distortion of lower symmetry was looked for, except any that an order of spins or orbitals brings, so the crystal may be unstable against one.", "The values with spin–orbit coupling rest on a further run, with no atom moved. All the others leave it out.", "The hull is built from a list of measured and predicted phases of these elements, in the same method. Most of those were relaxed by a learned potential and then loosely by DFT, which in a few left the potential's cell as it was.", "In our tests the cohesive energies of 22 transition metals missed by 0.4 eV per atom on average, and a compound carries its elements' errors in proportion.", "The states at the Fermi level are averaged over about 0.1 eV.", "A label such as Y1 counts that element's sites, in the structure's order.", "The formation energy is relative to hcp Y (ferromagnetic in r²SCAN+rVV10, unlike the real metal; the moments lower that metal by about 40 meV per Y atom), grey As and trigonal Te.", "Our list of phases has no other structure of this formula, so none was compared."], "structure": {"cell": {"a": 7.182, "b": 12.426, "c": 7.174, "beta": 109.53}, "sites": [["Y", "4i", 0.2372, 0, 0.7574], ["Y", "8j", 0.2392, 0.1745, 0.2417], ["As", "2a", 0, 0, 0], ["As", "4g", 0, 0.3378, 0], ["As", "4h", 0, 0.1672, 0.5], ["Te", "2d", 0, 0.5, 0.5]], "relaxed_in": "r²SCAN+rVV10", "before_relaxation": {"source": "a calculated one from the Alexandria database", "space_group": "C2/m", "cell": {"a": 7.218, "b": 12.483, "c": 7.214, "beta": 109.5}, "sites": [["Y", "4i", 0.2371, 0, 0.7569], ["Y", "8j", 0.2391, 0.1744, 0.2414], ["As", "2a", 0, 0, 0], ["As", "4g", 0, 0.338, 0], ["As", "4h", 0, 0.1674, 0.5], ["Te", "2d", 0, 0.5, 0.5]]}}, "values": {"formation_energy_eV_per_atom": -1.825, "energy_above_hull_meV_per_atom": 0, "cohesive_energy_eV_per_atom": 5.48, "band_gap_eV": 0.0, "states_at_fermi_level_per_eV_per_atom": 0.17, "unenhanced_sommerfeld_coefficient_mJ_per_K2_per_mol_of_atoms": 0.4, "density_g_per_cm3": 5.7, "volume_Å3_per_atom": 25.14, "magnetic_order": "none", "formation_energy_with_spin_orbit_eV_per_atom": -1.824, "band_gap_with_spin_orbit_eV": 0.0, "states_at_fermi_level_with_spin_orbit_per_eV_per_atom": 0.17, "dimensions_of_bonding": 3, "is_polar": false, "nearest_neighbours_Å": {"Y–As": 2.81, "Y–Te": 3.05}, "neighbours": {"Y1": "5 As (1 at 2.81, 2 at 2.91 and 2 at 2.92 Å) and 1 Te at 3.05 Å [YAs₅Te octahedron]", "Y2": "5 As at 2.84 to 2.95 Å and 1 Te at 3.05 Å [YAs₅Te octahedron, angles 87 to 93°]", "As1": "6 Y (2 at 2.81 and 4 at 2.94 Å)", "As2": "6 Y (2 at 2.84, 2 at 2.91 and 2 at 2.95 Å)", "As3": "6 Y (2 at 2.91 and 4 at 2.92 Å)", "Te": "6 Y at 3.05 Å"}, "shortest_distances_of_other_pairs_Å": {"Y–Y": 3.98}, "lowest_mixture_of_other_formulas": [{"formula": "Y4As3Te", "space_group": "P6_3/mmc", "share_of_atoms": 0.667, "formation_energy_eV_per_atom": -1.823, "structure_is_by_analogy": true}, {"formula": "YAs", "space_group": "Fm-3m", "share_of_atoms": 0.333, "formation_energy_eV_per_atom": -1.831, "structure_is_from": "the Materials Project"}], "energy_above_that_mixture_meV_per_atom": 0}, "notes_on_the_results": {"notes": ["Through its 5 As and 1 Te, each Y shares edges with 12 Y, and corners with 6 Y (Y–As/Te–Y 174 to 180°).", "The relaxed crystal is itself among the listed phases, one from Alexandria.", "No lower state came from starting with parallel spins."], "on_the_method": {"known_error": "On compounds with a large volume per atom in our tests, it missed measured formation enthalpies by 0.06 eV per atom and volumes by 1.7% on average. Its competing phases and elements may have used any of our builds. Put on one zero, their energies agreed within 0.13 meV per atom in nine of ten, but about one magnetic run in fifty ended in another state."}}, "run_times": {"relaxation_and_ground_state": ["The learned potential PET-MAD, first guess at the structure, which DFT may not use (12 atoms): 13 s on 4 vCPUs (AMD EPYC).", "r²SCAN+rVV10 single point (12 atoms, 36 k-points, spin-polarised): 22 s on 4 vCPUs (AMD EPYC).", "r²SCAN+rVV10 single point, 4 runs (12 atoms): from 5 s (5×5×5 k-mesh, light settings) to 18 s (288 k-points) on 16 vCPUs (AMD EPYC), summing to 45 s.", "r²SCAN+rVV10 relaxation (12 atoms, 150 k-points, 4 steps): 14 s on 16 vCPUs (AMD EPYC).", "r²SCAN+rVV10 single point with band energies (12 atoms, 180 k-points, bands at 241 k-points): 18 s on 16 vCPUs (AMD EPYC).", "r²SCAN+rVV10 single point with density of states (12 atoms, 4×4×4 k-mesh, 8×8×8 k-mesh for the density of states): 13 s on 16 vCPUs (AMD EPYC).", "r²SCAN+rVV10+SOC single point with density of states (12 atoms, 4×4×4 k-mesh, 8×8×8 k-mesh for the density of states): 46 s on 16 vCPUs (AMD EPYC).", "Together these used 39 vCPU-minutes."]}}